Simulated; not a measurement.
{"formula": "Ba2RuH6", "space_group": "Fm-3m", "property": "infrared spectrum", "method": {"name": "r²SCAN, from the harmonic vibrations at Γ and the Born charges", "program": "dft", "known_error": "In our tests of r²SCAN on 200 measured infrared and Raman lines of 41 crystals, half of the frequencies were within 1.6% and nine in ten within 7%, soft ones worst, but no intensity was compared with a measurement."}, "notes": ["By symmetry, the optical modes are A1g + Eg + 2T2g, seen in Raman spectra alone; 3T1u, seen in infrared spectra alone; and T1g + T2u, seen in neither.", "Only a few kinds of bond are examined in naming a mode's motion, so it may also stretch others.", "The lines are at their harmonic, transverse frequencies. Stability away from Γ wasn't calculated. Intensities are areas, averaged over directions and for a mole of the formula as it's written. A relative one has the largest as 100, and is null where symmetry forbids the line. Only the main shares of the kinetic energy are given.", "The remaining notes are on the crystal's structure and ground state.", "The gap in r²SCAN is typically 20 to 30% too narrow, by our tests."], "structure": {"cell": {"a": 8.031}, "sites": [["Ba", "8c", 0.25, 0.25, 0.25], ["Ru", "4a", 0, 0, 0], ["H", "24e", 0.2151, 0, 0]], "relaxed_in": "r²SCAN", "starting_structure": "a calculated one from the Materials Project"}, "values": {"infrared_active_lines": 3, "strongest_line_cm-1": 1405, "its_intensity_km_per_mol": 5621, "total_intensity_km_per_mol": 6586, "highest_polar_longitudinal_frequency_cm-1": 1467, "lines": [{"frequency_cm-1": 100, "symmetry": "T2g", "relative_intensity": null, "raman_active": true, "kinetic_energy": "Ba 100%"}, {"frequency_cm-1": 132, "symmetry": "T1u", "relative_intensity": 15, "raman_active": false, "kinetic_energy": "Ru 70%, Ba 28%", "motion": "shifts RuH₆ groups"}, {"frequency_cm-1": 510, "symmetry": "T1g", "relative_intensity": null, "raman_active": false, "kinetic_energy": "H 100%", "motion": "turns RuH₆ groups"}, {"frequency_cm-1": 781, "symmetry": "T2g", "relative_intensity": null, "raman_active": true, "kinetic_energy": "H 100%", "motion": "bends RuH₆ groups"}, {"frequency_cm-1": 805, "symmetry": "T2u", "relative_intensity": null, "raman_active": false, "kinetic_energy": "H 100%", "motion": "bends RuH₆ groups"}, {"frequency_cm-1": 841, "symmetry": "T1u", "relative_intensity": 3, "raman_active": false, "kinetic_energy": "H 98%", "motion": "bends RuH₆ groups"}, {"frequency_cm-1": 1405, "symmetry": "T1u", "relative_intensity": 100, "raman_active": false, "kinetic_energy": "H 98%", "motion": "stretches Ru–H antisymmetrically"}, {"frequency_cm-1": 1691, "symmetry": "Eg", "relative_intensity": null, "raman_active": true, "kinetic_energy": "H 100%", "motion": "stretches Ru–H antisymmetrically"}, {"frequency_cm-1": 1723, "symmetry": "A1g", "relative_intensity": null, "raman_active": true, "kinetic_energy": "H 100%", "motion": "stretches Ru–H symmetrically"}]}, "ground_state": {"method": "r²SCAN", "program": "dft", "energy_above_hull_meV_per_atom": 0, "magnetic_order": "none"}, "notes_on_the_results": {"notes": ["The Born charges, as means over directions and each element's atoms, are 2.44 for Ba, −2.24 for Ru and −0.44 for H. A line's dipole needn't follow from the mean Born charges, since their principal values run from −1.01 to −0.16 for H. A flat surface's strongest phonon polariton, at which the permittivity is −1, lies at 1455 cm⁻¹."]}, "run_times": {"this_property": ["r²SCAN DFPT Γ-point phonons, permittivity and Born charges with their ground state (9 atoms, 5×5×5 k-mesh, further k-points of its own for the field's response): 18 s on 16 vCPUs (Intel Xeon)."]}}